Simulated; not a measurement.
{"series": "Core levels after a step on hydroxylated β-Ga₂O₃(010), with 5.8 terminal OH and 5.8 bridging OH per nm²: GaEt₃ loses one Et after another, the first as it arrives from the gas", "what_changes": "the number of ligands already lost", "about": "These values are gathered from the members' own records, and the series may have further members that aren't given here. A pair of members is compared in the methods that have both. The methods disagree on it if two put it in opposite orders, each by more than any stated margin, and it's otherwise too close to tell if one is within that margin. Signs are counted likewise. A percentage is null where the mean size is within the margin. Agreement between methods doesn't show that they're right.", "quantities": [{"quantity": "Ga 2p3/2 binding energy from the clean face's vacuum level, in eV", "methods_and_checks": ["Plane-wave PAW DFT in VASP 6.6.1, as the difference of total energies with and without a core hole, corrected on a surface for the hole's periodic images. Each functional takes the same structure, which r²SCAN+rVV10 in our DFT code relaxed, mostly from a learned potential's proposal. Each element's binding energies are tied to one measured line, so the functionals' agreement on their size shows little, and it's their changes between members that test them. The runs have a frozen core, and on our test molecules r²SCAN's 2p shifts of Al, Si, P and S were on average 6 to 7% larger than all-electron PySCF's, by up to 0.6 eV, and some metals' were off by as large a share or more. A small shift whose initial- and final-state parts nearly cancel can be off by a larger one. A member with unlike atoms of an element gives the sort that its note names. Unless the quantity names an element, that atom can be of another element from one member to the next, as the one that binds comes first. Outside metals each face has its own zero, its vacuum level, so a change of binding energy between faces includes that of their potentials, and spectra wouldn't show it as it stands. Members can differ in their site and coverage, and their own records have the known errors."], "members": [{"member": "0", "note": "2p3/2 of Ga in C4H10Ga, bonded to 2 C, and to 2 O of the surface; its sort is unchecked against measurements", "r²SCAN": 1122.01, "HSE06": 1122.09, "PBEsol": 1121.82}, {"member": "1", "note": "2p3/2 of Ga in C2H5Ga, bonded to C, and to 4 O of the surface; its sort is unchecked against measurements", "r²SCAN": 1122.06, "HSE06": 1122.19, "PBEsol": 1121.86}], "agreement": {"margin": 0.1, "all methods": {"on_each_member's_sign": {"agree": 2, "disagree": 0}, "on_each_pair's_order": {"agree": 0, "disagree": 0, "too_close_to_tell": 1}}, "HSE06 against r²SCAN": {"on_each_member's_sign": {"agree": 2, "disagree": 0}, "on_each_pair's_order": {"agree": 0, "disagree": 0, "too_close_to_tell": 1}, "mean_difference": 0.105, "mean_absolute_difference_as_percent_of_the_mean_size": 0.0, "mean_absolute_difference_in_changes_between_members_as_percent_of_their_mean_size": null}, "PBEsol against r²SCAN": {"on_each_member's_sign": {"agree": 2, "disagree": 0}, "on_each_pair's_order": {"agree": 0, "disagree": 0, "too_close_to_tell": 1}, "mean_difference": -0.195, "mean_absolute_difference_as_percent_of_the_mean_size": 0.0, "mean_absolute_difference_in_changes_between_members_as_percent_of_their_mean_size": null}}}, {"quantity": "C 1s binding energy from the clean face's vacuum level, in eV", "methods_and_checks": ["Plane-wave PAW DFT in VASP 6.6.1, as the difference of total energies with and without a core hole, corrected on a surface for the hole's periodic images. Each functional takes the same structure, which r²SCAN+rVV10 in our DFT code relaxed, mostly from a learned potential's proposal. Each element's binding energies are tied to one measured line, so the functionals' agreement on their size shows little, and it's their changes between members that test them. The runs have a frozen core, and on our test molecules r²SCAN's 2p shifts of Al, Si, P and S were on average 6 to 7% larger than all-electron PySCF's, by up to 0.6 eV, and some metals' were off by as large a share or more. A small shift whose initial- and final-state parts nearly cancel can be off by a larger one. A member with unlike atoms of an element gives the sort that its note names. Unless the quantity names an element, that atom can be of another element from one member to the next, as the one that binds comes first. Outside metals each face has its own zero, its vacuum level, so a change of binding energy between faces includes that of their potentials, and spectra wouldn't show it as it stands. Members can differ in their site and coverage, and their own records have the known errors."], "members": [{"member": "0", "note": "1s of C in C4H10Ga, bonded to 2 H, C and Ga; the mean of 1 at 288.47 and 1 at 289.02 in r²SCAN; its sort is unchecked against measurements", "r²SCAN": 288.74, "HSE06": 288.8, "PBEsol": 288.8}, {"member": "1", "note": "1s of C in C2H5Ga, bonded to 2 H, C and Ga; its sort is unchecked against measurements", "r²SCAN": 288.58, "HSE06": 288.64, "PBEsol": 288.68}], "agreement": {"margin": 0.1, "all methods": {"on_each_member's_sign": {"agree": 2, "disagree": 0}, "on_each_pair's_order": {"agree": 1, "disagree": 0}}, "HSE06 against r²SCAN": {"on_each_member's_sign": {"agree": 2, "disagree": 0}, "on_each_pair's_order": {"agree": 1, "disagree": 0}, "mean_difference": 0.06, "mean_absolute_difference_as_percent_of_the_mean_size": 0.0, "mean_absolute_difference_in_changes_between_members_as_percent_of_their_mean_size": 0.0}, "PBEsol against r²SCAN": {"on_each_member's_sign": {"agree": 2, "disagree": 0}, "on_each_pair's_order": {"agree": 1, "disagree": 0}, "mean_difference": 0.08, "mean_absolute_difference_as_percent_of_the_mean_size": 0.0, "mean_absolute_difference_in_changes_between_members_as_percent_of_their_mean_size": 25.0}}}, {"quantity": "shift from the substrate's own line, of a surface atom that the species has changed, in eV", "methods_and_checks": ["Plane-wave PAW DFT in VASP 6.6.1, as the difference of total energies with and without a core hole, corrected on a surface for the hole's periodic images. Each functional takes the same structure, which r²SCAN+rVV10 in our DFT code relaxed, mostly from a learned potential's proposal. Each element's binding energies are tied to one measured line, so the functionals' agreement on their size shows little, and it's their changes between members that test them. The runs have a frozen core, and on our test molecules r²SCAN's 2p shifts of Al, Si, P and S were on average 6 to 7% larger than all-electron PySCF's, by up to 0.6 eV, and some metals' were off by as large a share or more. A small shift whose initial- and final-state parts nearly cancel can be off by a larger one. A member with unlike atoms of an element gives the sort that its note names. Unless the quantity names an element, that atom can be of another element from one member to the next, as the one that binds comes first. Outside metals each face has its own zero, its vacuum level, so a change of binding energy between faces includes that of their potentials, and spectra wouldn't show it as it stands. Members can differ in their site and coverage, and their own records have the known errors."], "members": [{"member": "0", "note": "1s of surface O bonded to 2 Ga, and to Ga of the species; its sort is unchecked against measurements", "r²SCAN": 0.17, "HSE06": 0.17, "PBEsol": 0.17}, {"member": "1", "note": "1s of surface O bonded to 2 Ga, and to Ga of the species; its sort is unchecked against measurements", "r²SCAN": -0.12, "HSE06": -0.12, "PBEsol": -0.12}], "agreement": {"margin": 0.1, "all methods": {"on_each_member's_sign": {"agree": 2, "disagree": 0}, "on_each_pair's_order": {"agree": 1, "disagree": 0}}, "HSE06 against r²SCAN": {"on_each_member's_sign": {"agree": 2, "disagree": 0}, "on_each_pair's_order": {"agree": 1, "disagree": 0}, "mean_difference": 0.0, "mean_absolute_difference_as_percent_of_the_mean_size": 0.0, "mean_absolute_difference_in_changes_between_members_as_percent_of_their_mean_size": 0.0}, "PBEsol against r²SCAN": {"on_each_member's_sign": {"agree": 2, "disagree": 0}, "on_each_pair's_order": {"agree": 1, "disagree": 0}, "mean_difference": 0.0, "mean_absolute_difference_as_percent_of_the_mean_size": 0.0, "mean_absolute_difference_in_changes_between_members_as_percent_of_their_mean_size": 0.0}}}]}